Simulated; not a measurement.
{"material": "amorphous Hf₀.₈Y₀.₂O₁.₉ on 4H-SiC", "family": "amorphous insulators on GaN and silicon carbide", "design": {"channel": "4H-SiC", "host": "Hf", "guest": "Y", "share": 0.2, "nitrogen": 0}, "what": "one periodic stack of amorphous Hf₀.₈Y₀.₂O₁.₉ and 4H-SiC(0001), with two interfaces", "formula": "Hf24Y6C120H24O69Si120", "method": "Quenched from the melt with the learned potential PET-MAD, and partly relaxed in r²SCAN with the channel's inner planes held. The barriers use this stack's line-up, HSE06 edges for the channel, and dielectric-dependent PBE0 edges for the vibrating glass. The channel is two mirrored halves, whose backs are capped with hydrogen and face each other across a gap.", "check_against_measurements": {"summary": "Barriers for holes were compared with 18 photoemission values from three groups, mostly of simple oxides on GaN. A change of insulator within one group's values was 0.63 eV off, against 1.03 eV for predicting no change, but among the metal oxides alone it was hardly better than predicting no change. Barriers for electrons failed the same check (1.6 eV off, no better than no change), and oxynitrides, the interface's own dipole and the other properties are unchecked.", "properties": {"barrier for holes": {"bar": "missed, with an error in a change of 0.63 eV, where 0.5 was allowed and predicting no change gives 1.03", "least_change_taken_as_resolved": "0.65 eV"}}, "failed": {"barrier for electrons": "an error in a change of 1.63 eV, against a bar of 0.50 and 1.60 for predicting no change"}}, "known_limit": "Against 12 measured cases on GaN and SiC, ten of this method's conduction edges were within about 0.8 eV, as often high as low. MgO's was about 3 eV too low, and that of an oxide of Al and Ti 1.5 eV too high. So a change in the barrier for electrons between insulators was no better than predicting none.", "caveats": ["By our own rule, a cell is partly crystallised if its cations' strongest Bragg peak is over half a perfect crystal's. Glassy ones have 0.15 to 0.4 of it, and some lie between.", "The hybrid's gaps of these glasses can miss those of real films by about 2 eV either way. Silica's is 9.9 eV against a measured 8.9 (Afanas'ev and Stesmans, 2000), and MgO's barriers on GaN are 2.3 eV for holes and 0.1 for electrons, against a measured 1.2 and 2.8 (Supardan and colleagues, 2019)."], "against_photoemission": "This very pair wasn't compared. In the check's HfO₂ on 4H-SiC, the insulator's conduction edge over the channel's valence edge is 0.23 eV above one group's measured value, and the barrier for holes is 0.57 eV above one group's measured value. This design may miss by another amount.", "quench_ps": 13.8, "partly_crystallised": false, "strongest_bragg_peak_of_the_cations": 0.25, "barriers_ev": {"electrons": 0.706, "holes": 2.429}, "r2scan_gap_at_one_k_point_ev": 2.783, "largest_force_left_ev_angstrom": 0.093, "structure_from_learned_potential": {"lattice_angstrom": [[9.228, 5.328, 0.0], [-9.228, 5.328, 0.0], [0.0, 0.0, 43.715]], "sites_fractional": [["Si", 0.9958, 0.501, 0.6285], ["Si", 0.1652, 0.8325, 0.6288], ["Si", 0.0003, 0.0041, 0.6268], ["Si", 0.1647, 0.3352, 0.6253], ["Si", 0.3365, 0.6664, 0.6269], ["Si", 0.3302, 0.1658, 0.6283], ["Si", 0.4953, 0.4981, 0.6253], ["Si", 0.665, 0.8328, 0.6262], ["Si", 0.499, 0.9999, 0.6273], ["Si", 0.6653, 0.3342, 0.6278], ["Si", 0.8319, 0.6691, 0.6266], ["Si", 0.8285, 0.1665, 0.6253], ["C", 0.1664, 0.6667, 0.6143], ["C", 0.3308, 0.9993, 0.6139], ["C", 0.1668, 0.1679, 0.6123], ["C", 0.3313, 0.5001, 0.6112], ["C", 0.4993, 0.8345, 0.6122], ["C", 0.4976, 0.3312, 0.6132], ["C", 0.6638, 0.6656, 0.612], ["C", 0.8326, 0.0005, 0.6126], ["C", 0.6634, 0.1678, 0.6123], ["C", 0.831, 0.5003, 0.6129], ["C", 0.0012, 0.8365, 0.6132], ["C", 0.9964, 0.3348, 0.6124], ["Si", 0.1665, 0.6668, 0.5701], ["Si", 0.3325, 0.9997, 0.57], ["Si", 0.167, 0.1666, 0.5692], ["Si", 0.333, 0.5002, 0.5687], ["Si", 0.4997, 0.8335, 0.5693], ["Si", 0.4996, 0.3326, 0.5696], ["Si", 0.6661, 0.6664, 0.5691], ["Si", 0.8334, 1.0, 0.5692], ["Si", 0.666, 0.1671, 0.5692], ["Si", 0.8328, 0.4996, 0.5697], ["Si", 0.0007, 0.8341, 0.5697], ["Si", 0.9992, 0.334, 0.5693], ["C", 0.1667, 0.5, 0.555], ["C", 0.3333, 0.8333, 0.555], ["C", 0.1667, 1.0, 0.555], ["C", 0.3333, 0.3333, 0.555], ["C", 0.5, 0.6667, 0.555], ["C", 0.5, 0.1667, 0.555], ["C", 0.6667, 0.5, 0.555], ["C", 0.8333, 0.8333, 0.555], ["C", 0.6667, 1.0, 0.555], ["C", 0.8333, 0.3333, 0.555], ["C", 0.0, 0.6667, 0.555], ["C", 0.0, 0.1667, 0.555], ["Si", 0.1667, 0.5, 0.5117], ["Si", 0.3333, 0.8333, 0.5117], ["Si", 0.1667, 1.0, 0.5117], ["Si", 0.3333, 0.3333, 0.5117], ["Si", 0.5, 0.6667, 0.5117], ["Si", 0.5, 0.1667, 0.5117], ["Si", 0.6667, 0.5, 0.5117], ["Si", 0.8333, 0.8333, 0.5117], ["Si", 0.6667, 1.0, 0.5117], ["Si", 0.8333, 0.3333, 0.5117], ["Si", 0.0, 0.6667, 0.5117], ["Si", 0.0, 0.1667, 0.5117], ["C", 0.1667, 0.6667, 0.4973], ["C", 0.3333, 0.0, 0.4973], ["C", 0.1667, 0.1667, 0.4973], ["C", 0.3333, 0.5, 0.4973], ["C", 0.5, 0.8333, 0.4973], ["C", 0.5, 0.3333, 0.4973], ["C", 0.6667, 0.6667, 0.4973], ["C", 0.8333, 0.0, 0.4973], ["C", 0.6667, 0.1667, 0.4973], ["C", 0.8333, 0.5, 0.4973], ["C", 0.0, 0.8333, 0.4973], ["C", 0.0, 0.3333, 0.4973], ["Si", 0.1667, 0.6667, 0.4541], ["Si", 0.3333, 0.0, 0.4541], ["Si", 0.1667, 0.1667, 0.4541], ["Si", 0.3333, 0.5, 0.4541], ["Si", 0.5, 0.8333, 0.4541], ["Si", 0.5, 0.3333, 0.4541], ["Si", 0.6667, 0.6667, 0.4541], ["Si", 0.8333, 0.0, 0.4541], ["Si", 0.6667, 0.1667, 0.4541], ["Si", 0.8333, 0.5, 0.4541], ["Si", 0.0, 0.8333, 0.4541], ["Si", 0.0, 0.3333, 0.4541], ["C", 1.0, 0.5, 0.4398], ["C", 0.1667, 0.8333, 0.4398], ["C", 0.0, 0.0, 0.4398], ["C", 0.1667, 0.3333, 0.4398], ["C", 0.3333, 0.6667, 0.4398], ["C", 0.3333, 0.1667, 0.4398], ["C", 0.5, 0.5, 0.4398], ["C", 0.6667, 0.8333, 0.4398], ["C", 0.5, 1.0, 0.4398], ["C", 0.6667, 0.3333, 0.4398], ["C", 0.8333, 0.6667, 0.4398], ["C", 0.8333, 0.1667, 0.4398], ["Si", 1.0, 0.5, 0.3965], ["Si", 0.1667, 0.8333, 0.3965], ["Si", 0.0, 0.0, 0.3965], ["Si", 0.1667, 0.3333, 0.3965], ["Si", 0.3333, 0.6667, 0.3965], ["Si", 0.3333, 0.1667, 0.3965], ["Si", 0.5, 0.5, 0.3965], ["Si", 0.6667, 0.8333, 0.3965], ["Si", 0.5, 1.0, 0.3965], ["Si", 0.6667, 0.3333, 0.3965], ["Si", 0.8333, 0.6667, 0.3965], ["Si", 0.8333, 0.1667, 0.3965], ["C", 0.1667, 0.6667, 0.3821], ["C", 0.3333, 0.0, 0.3821], ["C", 0.1667, 0.1667, 0.3821], ["C", 0.3333, 0.5, 0.3821], ["C", 0.5, 0.8333, 0.3821], ["C", 0.5, 0.3333, 0.3821], ["C", 0.6667, 0.6667, 0.3821], ["C", 0.8333, 0.0, 0.3821], ["C", 0.6667, 0.1667, 0.3821], ["C", 0.8333, 0.5, 0.3821], ["C", 0.0, 0.8333, 0.3821], ["C", 0.0, 0.3333, 0.3821], ["H", 0.1667, 0.6667, 0.3576], ["H", 0.3333, 0.0, 0.3576], ["H", 0.1667, 0.1667, 0.3576], ["H", 0.3333, 0.5, 0.3576], ["H", 0.5, 0.8333, 0.3576], ["H", 0.5, 0.3333, 0.3576], ["H", 0.6667, 0.6667, 0.3576], ["H", 0.8333, 0.0, 0.3576], ["H", 0.6667, 0.1667, 0.3576], ["H", 0.8333, 0.5, 0.3576], ["H", 0.0, 0.8333, 0.3576], ["H", 0.0, 0.3333, 0.3576], ["Si", 0.0025, 0.503, 0.9987], ["Si", 0.1644, 0.8361, 0.0011], ["Si", 0.0049, 0.0065, 0.0001], ["Si", 0.1697, 0.331, 0.0], ["Si", 0.333, 0.6708, 0.9993], ["Si", 0.3349, 0.1679, 0.002], ["Si", 0.5006, 0.5041, 0.0001], ["Si", 0.6701, 0.8398, 0.9992], ["Si", 0.497, 0.0012, 0.0015], ["Si", 0.6671, 0.3413, 0.9994], ["Si", 0.8346, 0.675, 0.9981], ["Si", 0.833, 0.1742, 0.9989], ["C", 0.1665, 0.6686, 0.0142], ["C", 0.3327, 0.0003, 0.0157], ["C", 0.1683, 0.168, 0.0158], ["C", 0.333, 0.5034, 0.0137], ["C", 0.5018, 0.8353, 0.0139], ["C", 0.5013, 0.338, 0.0147], ["C", 0.6679, 0.6721, 0.0136], ["C", 0.8356, 0.0067, 0.0133], ["C", 0.6655, 0.1712, 0.0137], ["C", 0.8365, 0.5068, 0.013], ["C", 0.999, 0.8374, 0.0145], ["C", 0.0019, 0.3358, 0.0133], ["Si", 0.1663, 0.6665, 0.0574], ["Si", 0.3331, 0.9998, 0.0583], ["Si", 0.1665, 0.1667, 0.0582], ["Si", 0.3331, 0.5007, 0.0572], ["Si", 0.5003, 0.8331, 0.0575], ["Si", 0.5006, 0.3344, 0.0577], ["Si", 0.6671, 0.6678, 0.0572], ["Si", 0.8337, 0.0013, 0.0571], ["Si", 0.6666, 0.1677, 0.0573], ["Si", 0.8342, 0.5017, 0.0568], ["Si", 0.9994, 0.8337, 0.0575], ["Si", 0.0002, 0.3336, 0.0571], ["C", 0.1667, 0.5, 0.0719], ["C", 0.3333, 0.8333, 0.0719], ["C", 0.1667, 1.0, 0.0719], ["C", 0.3333, 0.3333, 0.0719], ["C", 0.5, 0.6667, 0.0719], ["C", 0.5, 0.1667, 0.0719], ["C", 0.6667, 0.5, 0.0719], ["C", 0.8333, 0.8333, 0.0719], ["C", 0.6667, 1.0, 0.0719], ["C", 0.8333, 0.3333, 0.0719], ["C", 0.0, 0.6667, 0.0719], ["C", 0.0, 0.1667, 0.0719], ["Si", 0.1667, 0.5, 0.1152], ["Si", 0.3333, 0.8333, 0.1152], ["Si", 0.1667, 1.0, 0.1152], ["Si", 0.3333, 0.3333, 0.1152], ["Si", 0.5, 0.6667, 0.1152], ["Si", 0.5, 0.1667, 0.1152], ["Si", 0.6667, 0.5, 0.1152], ["Si", 0.8333, 0.8333, 0.1152], ["Si", 0.6667, 1.0, 0.1152], ["Si", 0.8333, 0.3333, 0.1152], ["Si", 0.0, 0.6667, 0.1152], ["Si", 0.0, 0.1667, 0.1152], ["C", 0.1667, 0.6667, 0.1296], ["C", 0.3333, 0.0, 0.1296], ["C", 0.1667, 0.1667, 0.1296], ["C", 0.3333, 0.5, 0.1296], ["C", 0.5, 0.8333, 0.1296], ["C", 0.5, 0.3333, 0.1296], ["C", 0.6667, 0.6667, 0.1296], ["C", 0.8333, 0.0, 0.1296], ["C", 0.6667, 0.1667, 0.1296], ["C", 0.8333, 0.5, 0.1296], ["C", 0.0, 0.8333, 0.1296], ["C", 0.0, 0.3333, 0.1296], ["Si", 0.1667, 0.6667, 0.1728], ["Si", 0.3333, 0.0, 0.1728], ["Si", 0.1667, 0.1667, 0.1728], ["Si", 0.3333, 0.5, 0.1728], ["Si", 0.5, 0.8333, 0.1728], ["Si", 0.5, 0.3333, 0.1728], ["Si", 0.6667, 0.6667, 0.1728], ["Si", 0.8333, 0.0, 0.1728], ["Si", 0.6667, 0.1667, 0.1728], ["Si", 0.8333, 0.5, 0.1728], ["Si", 0.0, 0.8333, 0.1728], ["Si", 0.0, 0.3333, 0.1728], ["C", 1.0, 0.5, 0.1871], ["C", 0.1667, 0.8333, 0.1871], ["C", 0.0, 0.0, 0.1871], ["C", 0.1667, 0.3333, 0.1871], ["C", 0.3333, 0.6667, 0.1871], ["C", 0.3333, 0.1667, 0.1871], ["C", 0.5, 0.5, 0.1871], ["C", 0.6667, 0.8333, 0.1871], ["C", 0.5, 1.0, 0.1871], ["C", 0.6667, 0.3333, 0.1871], ["C", 0.8333, 0.6667, 0.1871], ["C", 0.8333, 0.1667, 0.1871], ["Si", 1.0, 0.5, 0.2304], ["Si", 0.1667, 0.8333, 0.2304], ["Si", 0.0, 0.0, 0.2304], ["Si", 0.1667, 0.3333, 0.2304], ["Si", 0.3333, 0.6667, 0.2304], ["Si", 0.3333, 0.1667, 0.2304], ["Si", 0.5, 0.5, 0.2304], ["Si", 0.6667, 0.8333, 0.2304], ["Si", 0.5, 1.0, 0.2304], ["Si", 0.6667, 0.3333, 0.2304], ["Si", 0.8333, 0.6667, 0.2304], ["Si", 0.8333, 0.1667, 0.2304], ["C", 0.1667, 0.6667, 0.2448], ["C", 0.3333, 0.0, 0.2448], ["C", 0.1667, 0.1667, 0.2448], ["C", 0.3333, 0.5, 0.2448], ["C", 0.5, 0.8333, 0.2448], ["C", 0.5, 0.3333, 0.2448], ["C", 0.6667, 0.6667, 0.2448], ["C", 0.8333, 0.0, 0.2448], ["C", 0.6667, 0.1667, 0.2448], ["C", 0.8333, 0.5, 0.2448], ["C", 0.0, 0.8333, 0.2448], ["C", 0.0, 0.3333, 0.2448], ["H", 0.1667, 0.6667, 0.2693], ["H", 0.3333, 0.0, 0.2693], ["H", 0.1667, 0.1667, 0.2693], ["H", 0.3333, 0.5, 0.2693], ["H", 0.5, 0.8333, 0.2693], ["H", 0.5, 0.3333, 0.2693], ["H", 0.6667, 0.6667, 0.2693], ["H", 0.8333, 0.0, 0.2693], ["H", 0.6667, 0.1667, 0.2693], ["H", 0.8333, 0.5, 0.2693], ["H", 0.0, 0.8333, 0.2693], ["H", 0.0, 0.3333, 0.2693], ["Hf", 0.204, 0.1455, 0.9313], ["Hf", 0.1087, 0.9481, 0.696], ["O", 0.6136, 0.5458, 0.7114], ["O", 0.0421, 0.0797, 0.8444], ["O", 0.274, 0.9964, 0.9094], ["O", 0.9966, 0.721, 0.8819], ["O", 0.2365, 0.0308, 0.731], ["Hf", 0.4774, 0.128, 0.8912], ["O", 0.6869, 0.8631, 0.9606], ["O", 0.9893, 0.4029, 0.8976], ["O", 0.347, 0.1469, 0.8563], ["O", 0.1686, 0.2775, 0.9045], ["O", 0.6191, 0.3153, 0.809], ["O", 0.1631, 0.8345, 0.6674], ["O", 0.7117, 0.8737, 0.7812], ["O", 0.661, 0.3309, 0.6663], ["O", 0.682, 0.1967, 0.9107], ["O", 0.2228, 0.5382, 0.8485], ["Y", 0.5254, 0.1555, 0.7661], ["Hf", 0.6572, 0.0187, 0.9338], ["O", 0.7192, 0.6968, 0.9015], ["Hf", 0.516, 0.8294, 0.7575], ["Hf", 0.4334, 0.5768, 0.8593], ["O", 0.7457, 0.4766, 0.9051], ["O", 0.0111, 0.0722, 0.7228], ["Hf", 0.1955, 0.1727, 0.7567], ["O", 0.3253, 0.6792, 0.9614], ["Hf", 0.803, 0.3043, 0.819], ["O", 0.3248, 0.3159, 0.7261], ["O", 0.7645, 0.2404, 0.7749], ["O", 0.4391, 0.2818, 0.9118], ["O", 0.8737, 0.487, 0.8474], ["O", 0.1555, 0.3342, 0.6623], ["Hf", 0.3016, 0.8373, 0.9345], ["Hf", 0.2139, 0.485, 0.802], ["O", 0.6703, 0.8337, 0.7242], ["O", 0.3945, 0.6852, 0.7232], ["O", 0.6762, 0.3596, 0.9621], ["O", 0.3311, 0.159, 0.9656], ["Hf", 0.8559, 0.8928, 0.7448], ["Hf", 0.4655, 0.3377, 0.696], ["O", 0.5387, 0.0017, 0.7319], ["O", 0.82, 0.1632, 0.6633], ["Hf", 0.8285, 0.3828, 0.931], ["O", 0.53, 0.7787, 0.8467], ["Hf", 0.5675, 0.4897, 0.9225], ["O", 0.1626, 0.8364, 0.9641], ["O", 0.4797, 0.9548, 0.791], ["O", 0.5585, 0.0932, 0.8516], ["Hf", 0.9958, 0.2058, 0.6905], ["Hf", 0.6435, 0.138, 0.6962], ["Hf", 0.8691, 0.9694, 0.8174], ["O", 0.1021, 0.3806, 0.7169], ["Y", 0.967, 0.1713, 0.8805], ["O", 0.5687, 0.4881, 0.8555], ["Hf", 0.4435, 0.8981, 0.8346], ["O", 0.8383, 0.1427, 0.8332], ["O", 0.3459, 0.1936, 0.787], ["O", 0.2097, 0.6708, 0.906], ["O", 0.7932, 0.9953, 0.9075], ["O", 0.0107, 0.0248, 0.6651], ["Y", 0.1772, 0.5933, 0.699], ["O", 0.2354, 0.8101, 0.847], ["Y", 0.8213, 0.5476, 0.7001], ["O", 0.5039, 0.5093, 0.963], ["O", 0.9971, 0.9991, 0.7806], ["O", 0.4798, 0.9367, 0.9057], ["Hf", 0.9582, 0.3549, 0.7519], ["O", 0.5093, 0.0081, 0.6645], ["O", 0.8336, 0.2005, 0.7191], ["O", 0.8167, 0.1844, 0.9609], ["O", 0.9782, 0.5306, 0.7321], ["O", 0.9908, 0.5068, 0.6662], ["O", 0.0136, 0.0131, 0.9621], ["O", 0.5867, 0.2693, 0.7204], ["O", 0.4859, 0.9843, 0.9636], ["O", 0.8324, 0.6973, 0.9608], ["O", 0.326, 0.167, 0.6666], ["Hf", 0.4422, 0.3019, 0.8265], ["Y", 0.2011, 0.4761, 0.9288], ["O", 0.3538, 0.43, 0.8213], ["O", 0.1778, 0.3147, 0.963], ["O", 0.8469, 0.7914, 0.838], ["Hf", 0.5356, 0.6755, 0.6929], ["Hf", 0.0845, 0.5995, 0.8688], ["Hf", 0.8511, 0.8575, 0.9311], ["O", 0.003, 0.4918, 0.9607], ["O", 0.1256, 0.3132, 0.7727], ["O", 0.9389, 0.7907, 0.7209], ["O", 0.4801, 0.4906, 0.6629], ["Hf", 0.7917, 0.6171, 0.8656], ["O", 0.3522, 0.6599, 0.6642], ["O", 0.4208, 0.5464, 0.9038], ["O", 0.3524, 0.6678, 0.7845], ["Y", 0.1254, 0.9452, 0.8643], ["O", 0.6597, 0.8258, 0.6632], ["O", 0.8365, 0.6774, 0.6631], ["O", 0.0034, 0.4421, 0.7987], ["O", 0.0284, 0.9872, 0.9051]]}, "structure_after_r2scan": {"lattice_angstrom": [[9.228, 5.328, 0.0], [-9.228, 5.328, 0.0], [0.0, 0.0, 43.715]], "sites_fractional": [["Si", 0.999, 0.5003, 0.6279], ["Si", 0.168, 0.8312, 0.6276], ["Si", 0.0026, 0.0008, 0.6262], ["Si", 0.1646, 0.3341, 0.6257], ["Si", 0.3399, 0.6659, 0.627], ["Si", 0.3327, 0.165, 0.6279], ["Si", 0.4965, 0.4951, 0.6254], ["Si", 0.6667, 0.832, 0.6266], ["Si", 0.5005, 0.999, 0.6269], ["Si", 0.6677, 0.3336, 0.6275], ["Si", 0.8346, 0.6684, 0.6272], ["Si", 0.8307, 0.1651, 0.6252], ["C", 0.1693, 0.6654, 0.6138], ["C", 0.333, 0.9989, 0.6133], ["C", 0.168, 0.1676, 0.6127], ["C", 0.3324, 0.498, 0.6116], ["C", 0.5016, 0.834, 0.6122], ["C", 0.4998, 0.3302, 0.6128], ["C", 0.6653, 0.6644, 0.6126], ["C", 0.8345, 0.999, 0.6126], ["C", 0.6658, 0.1669, 0.6124], ["C", 0.8335, 0.5003, 0.613], ["C", 0.0024, 0.8342, 0.6128], ["C", 0.9975, 0.3333, 0.6122], ["Si", 0.1672, 0.6664, 0.5699], ["Si", 0.3331, 0.9997, 0.5698], ["Si", 0.1672, 0.1668, 0.5694], ["Si", 0.333, 0.4996, 0.5689], ["Si", 0.5, 0.8333, 0.5693], ["Si", 0.4999, 0.3324, 0.5694], ["Si", 0.6663, 0.6661, 0.5694], ["Si", 0.8335, 0.9995, 0.5692], ["Si", 0.6664, 0.167, 0.5692], ["Si", 0.8332, 0.4997, 0.5697], ["Si", 0.0006, 0.8336, 0.5695], ["Si", 0.9993, 0.3337, 0.5692], ["C", 0.1667, 0.5, 0.555], ["C", 0.3333, 0.8333, 0.555], ["C", 0.1667, 1.0, 0.555], ["C", 0.3333, 0.3333, 0.555], ["C", 0.5, 0.6667, 0.555], ["C", 0.5, 0.1667, 0.555], ["C", 0.6667, 0.5, 0.555], ["C", 0.8333, 0.8333, 0.555], ["C", 0.6667, 1.0, 0.555], ["C", 0.8333, 0.3333, 0.555], ["C", 0.0, 0.6667, 0.555], ["C", 0.0, 0.1667, 0.555], ["Si", 0.1667, 0.5, 0.5117], ["Si", 0.3333, 0.8333, 0.5117], ["Si", 0.1667, 1.0, 0.5117], ["Si", 0.3333, 0.3333, 0.5117], ["Si", 0.5, 0.6667, 0.5117], ["Si", 0.5, 0.1667, 0.5117], ["Si", 0.6667, 0.5, 0.5117], ["Si", 0.8333, 0.8333, 0.5117], ["Si", 0.6667, 1.0, 0.5117], ["Si", 0.8333, 0.3333, 0.5117], ["Si", 0.0, 0.6667, 0.5117], ["Si", 0.0, 0.1667, 0.5117], ["C", 0.1667, 0.6667, 0.4973], ["C", 0.3333, 0.0, 0.4973], ["C", 0.1667, 0.1667, 0.4973], ["C", 0.3333, 0.5, 0.4973], ["C", 0.5, 0.8333, 0.4973], ["C", 0.5, 0.3333, 0.4973], ["C", 0.6667, 0.6667, 0.4973], ["C", 0.8333, 0.0, 0.4973], ["C", 0.6667, 0.1667, 0.4973], ["C", 0.8333, 0.5, 0.4973], ["C", 0.0, 0.8333, 0.4973], ["C", 0.0, 0.3333, 0.4973], ["Si", 0.1667, 0.6667, 0.4541], ["Si", 0.3333, 0.0, 0.4541], ["Si", 0.1667, 0.1667, 0.4541], ["Si", 0.3333, 0.5, 0.4541], ["Si", 0.5, 0.8333, 0.4541], ["Si", 0.5, 0.3333, 0.4541], ["Si", 0.6667, 0.6667, 0.4541], ["Si", 0.8333, 0.0, 0.4541], ["Si", 0.6667, 0.1667, 0.4541], ["Si", 0.8333, 0.5, 0.4541], ["Si", 0.0, 0.8333, 0.4541], ["Si", 0.0, 0.3333, 0.4541], ["C", 1.0, 0.5, 0.4398], ["C", 0.1667, 0.8333, 0.4398], ["C", 0.0, 0.0, 0.4398], ["C", 0.1667, 0.3333, 0.4398], ["C", 0.3333, 0.6667, 0.4398], ["C", 0.3333, 0.1667, 0.4398], ["C", 0.5, 0.5, 0.4398], ["C", 0.6667, 0.8333, 0.4398], ["C", 0.5, 1.0, 0.4398], ["C", 0.6667, 0.3333, 0.4398], ["C", 0.8333, 0.6667, 0.4398], ["C", 0.8333, 0.1667, 0.4398], ["Si", 1.0, 0.5, 0.3965], ["Si", 0.1667, 0.8333, 0.3965], ["Si", 0.0, 0.0, 0.3965], ["Si", 0.1667, 0.3333, 0.3965], ["Si", 0.3333, 0.6667, 0.3965], ["Si", 0.3333, 0.1667, 0.3965], ["Si", 0.5, 0.5, 0.3965], ["Si", 0.6667, 0.8333, 0.3965], ["Si", 0.5, 1.0, 0.3965], ["Si", 0.6667, 0.3333, 0.3965], ["Si", 0.8333, 0.6667, 0.3965], ["Si", 0.8333, 0.1667, 0.3965], ["C", 0.1667, 0.6667, 0.3821], ["C", 0.3333, 0.0, 0.3821], ["C", 0.1667, 0.1667, 0.3821], ["C", 0.3333, 0.5, 0.3821], ["C", 0.5, 0.8333, 0.3821], ["C", 0.5, 0.3333, 0.3821], ["C", 0.6667, 0.6667, 0.3821], ["C", 0.8333, 0.0, 0.3821], ["C", 0.6667, 0.1667, 0.3821], ["C", 0.8333, 0.5, 0.3821], ["C", 0.0, 0.8333, 0.3821], ["C", 0.0, 0.3333, 0.3821], ["H", 0.1667, 0.6667, 0.3576], ["H", 0.3333, 0.0, 0.3576], ["H", 0.1667, 0.1667, 0.3576], ["H", 0.3333, 0.5, 0.3576], ["H", 0.5, 0.8333, 0.3576], ["H", 0.5, 0.3333, 0.3576], ["H", 0.6667, 0.6667, 0.3576], ["H", 0.8333, 0.0, 0.3576], ["H", 0.6667, 0.1667, 0.3576], ["H", 0.8333, 0.5, 0.3576], ["H", 0.0, 0.8333, 0.3576], ["H", 0.0, 0.3333, 0.3576], ["Si", 0.0005, 0.5002, 0.9995], ["Si", 0.1649, 0.8337, 0.0006], ["Si", 0.0042, 0.0022, 0.9997], ["Si", 0.1642, 0.3291, 0.001], ["Si", 0.3323, 0.6654, 0.0003], ["Si", 0.3341, 0.1668, 0.002], ["Si", 0.4972, 0.4988, 0.9999], ["Si", 0.6688, 0.8342, 0.9997], ["Si", 0.496, 0.9972, 0.0011], ["Si", 0.6661, 0.3378, 0.9989], ["Si", 0.8319, 0.6682, 0.9989], ["Si", 0.8323, 0.1703, 0.9996], ["C", 0.1662, 0.6667, 0.0142], ["C", 0.3322, 0.9986, 0.0153], ["C", 0.1666, 0.1652, 0.0155], ["C", 0.3316, 0.4992, 0.0143], ["C", 0.5011, 0.8323, 0.0142], ["C", 0.5009, 0.335, 0.0146], ["C", 0.6654, 0.6669, 0.0138], ["C", 0.8353, 0.003, 0.0131], ["C", 0.6641, 0.1679, 0.0134], ["C", 0.834, 0.5023, 0.0135], ["C", 0.9984, 0.8334, 0.0141], ["C", 0.9983, 0.3333, 0.0144], ["Si", 0.1662, 0.6663, 0.0574], ["Si", 0.3331, 0.9995, 0.058], ["Si", 0.1662, 0.1659, 0.058], ["Si", 0.3331, 0.4999, 0.0575], ["Si", 0.5003, 0.8327, 0.0575], ["Si", 0.5006, 0.3339, 0.0576], ["Si", 0.6663, 0.6666, 0.0572], ["Si", 0.834, 0.0008, 0.0571], ["Si", 0.6661, 0.1673, 0.0572], ["Si", 0.8335, 0.5006, 0.057], ["Si", 0.9995, 0.8331, 0.0574], ["Si", 0.9994, 0.3331, 0.0575], ["C", 0.1667, 0.5, 0.0719], ["C", 0.3333, 0.8333, 0.0719], ["C", 0.1667, 1.0, 0.0719], ["C", 0.3333, 0.3333, 0.0719], ["C", 0.5, 0.6667, 0.0719], ["C", 0.5, 0.1667, 0.0719], ["C", 0.6667, 0.5, 0.0719], ["C", 0.8333, 0.8333, 0.0719], ["C", 0.6667, 1.0, 0.0719], ["C", 0.8333, 0.3333, 0.0719], ["C", 0.0, 0.6667, 0.0719], ["C", 0.0, 0.1667, 0.0719], ["Si", 0.1667, 0.5, 0.1152], ["Si", 0.3333, 0.8333, 0.1152], ["Si", 0.1667, 1.0, 0.1152], ["Si", 0.3333, 0.3333, 0.1152], ["Si", 0.5, 0.6667, 0.1152], ["Si", 0.5, 0.1667, 0.1152], ["Si", 0.6667, 0.5, 0.1152], ["Si", 0.8333, 0.8333, 0.1152], ["Si", 0.6667, 1.0, 0.1152], ["Si", 0.8333, 0.3333, 0.1152], ["Si", 0.0, 0.6667, 0.1152], ["Si", 0.0, 0.1667, 0.1152], ["C", 0.1667, 0.6667, 0.1296], ["C", 0.3333, 0.0, 0.1296], ["C", 0.1667, 0.1667, 0.1296], ["C", 0.3333, 0.5, 0.1296], ["C", 0.5, 0.8333, 0.1296], ["C", 0.5, 0.3333, 0.1296], ["C", 0.6667, 0.6667, 0.1296], ["C", 0.8333, 0.0, 0.1296], ["C", 0.6667, 0.1667, 0.1296], ["C", 0.8333, 0.5, 0.1296], ["C", 0.0, 0.8333, 0.1296], ["C", 0.0, 0.3333, 0.1296], ["Si", 0.1667, 0.6667, 0.1728], ["Si", 0.3333, 0.0, 0.1728], ["Si", 0.1667, 0.1667, 0.1728], ["Si", 0.3333, 0.5, 0.1728], ["Si", 0.5, 0.8333, 0.1728], ["Si", 0.5, 0.3333, 0.1728], ["Si", 0.6667, 0.6667, 0.1728], ["Si", 0.8333, 0.0, 0.1728], ["Si", 0.6667, 0.1667, 0.1728], ["Si", 0.8333, 0.5, 0.1728], ["Si", 0.0, 0.8333, 0.1728], ["Si", 0.0, 0.3333, 0.1728], ["C", 1.0, 0.5, 0.1871], ["C", 0.1667, 0.8333, 0.1871], ["C", 0.0, 0.0, 0.1871], ["C", 0.1667, 0.3333, 0.1871], ["C", 0.3333, 0.6667, 0.1871], ["C", 0.3333, 0.1667, 0.1871], ["C", 0.5, 0.5, 0.1871], ["C", 0.6667, 0.8333, 0.1871], ["C", 0.5, 1.0, 0.1871], ["C", 0.6667, 0.3333, 0.1871], ["C", 0.8333, 0.6667, 0.1871], ["C", 0.8333, 0.1667, 0.1871], ["Si", 1.0, 0.5, 0.2304], ["Si", 0.1667, 0.8333, 0.2304], ["Si", 0.0, 0.0, 0.2304], ["Si", 0.1667, 0.3333, 0.2304], ["Si", 0.3333, 0.6667, 0.2304], ["Si", 0.3333, 0.1667, 0.2304], ["Si", 0.5, 0.5, 0.2304], ["Si", 0.6667, 0.8333, 0.2304], ["Si", 0.5, 1.0, 0.2304], ["Si", 0.6667, 0.3333, 0.2304], ["Si", 0.8333, 0.6667, 0.2304], ["Si", 0.8333, 0.1667, 0.2304], ["C", 0.1667, 0.6667, 0.2448], ["C", 0.3333, 0.0, 0.2448], ["C", 0.1667, 0.1667, 0.2448], ["C", 0.3333, 0.5, 0.2448], ["C", 0.5, 0.8333, 0.2448], ["C", 0.5, 0.3333, 0.2448], ["C", 0.6667, 0.6667, 0.2448], ["C", 0.8333, 0.0, 0.2448], ["C", 0.6667, 0.1667, 0.2448], ["C", 0.8333, 0.5, 0.2448], ["C", 0.0, 0.8333, 0.2448], ["C", 0.0, 0.3333, 0.2448], ["H", 0.1667, 0.6667, 0.2693], ["H", 0.3333, 0.0, 0.2693], ["H", 0.1667, 0.1667, 0.2693], ["H", 0.3333, 0.5, 0.2693], ["H", 0.5, 0.8333, 0.2693], ["H", 0.5, 0.3333, 0.2693], ["H", 0.6667, 0.6667, 0.2693], ["H", 0.8333, 0.0, 0.2693], ["H", 0.6667, 0.1667, 0.2693], ["H", 0.8333, 0.5, 0.2693], ["H", 0.0, 0.8333, 0.2693], ["H", 0.0, 0.3333, 0.2693], ["Hf", 0.2011, 0.0993, 0.9306], ["Hf", 0.1062, 0.9263, 0.696], ["O", 0.6271, 0.5304, 0.7106], ["O", 0.0541, 0.0609, 0.8448], ["O", 0.2773, 0.9723, 0.9083], ["O", 0.0108, 0.6952, 0.882], ["O", 0.2412, 0.0081, 0.7297], ["Hf", 0.484, 0.0999, 0.89], ["O", 0.6856, 0.8501, 0.9613], ["O", 0.0025, 0.3773, 0.8996], ["O", 0.3536, 0.1192, 0.8553], ["O", 0.1794, 0.2428, 0.9066], ["O", 0.6281, 0.2828, 0.8091], ["O", 0.1672, 0.8319, 0.6655], ["O", 0.7198, 0.8478, 0.7824], ["O", 0.6656, 0.3323, 0.6658], ["O", 0.6878, 0.177, 0.9099], ["O", 0.2331, 0.5059, 0.8499], ["Y", 0.5365, 0.1295, 0.766], ["Hf", 0.6594, 0.003, 0.9344], ["O", 0.7258, 0.6688, 0.902], ["Hf", 0.5254, 0.8017, 0.7577], ["Hf", 0.4502, 0.5467, 0.8589], ["O", 0.767, 0.4599, 0.9059], ["O", 0.0143, 0.0439, 0.7231], ["Hf", 0.2079, 0.1517, 0.7559], ["O", 0.3281, 0.6673, 0.9623], ["Hf", 0.8131, 0.2783, 0.8193], ["O", 0.3441, 0.2977, 0.7273], ["O", 0.7746, 0.21, 0.7755], ["O", 0.4649, 0.2607, 0.9105], ["O", 0.8841, 0.4589, 0.8483], ["O", 0.1489, 0.3355, 0.6631], ["Hf", 0.3027, 0.8143, 0.9352], ["Hf", 0.2236, 0.4583, 0.8032], ["O", 0.6825, 0.8114, 0.7251], ["O", 0.403, 0.6545, 0.7235], ["O", 0.6754, 0.3558, 0.9609], ["O", 0.3329, 0.163, 0.9653], ["Hf", 0.8655, 0.8664, 0.7465], ["Hf", 0.4817, 0.325, 0.6954], ["O", 0.5454, 0.9722, 0.7313], ["O", 0.8249, 0.1589, 0.6633], ["Hf", 0.8449, 0.3616, 0.9316], ["O", 0.541, 0.7492, 0.8468], ["Hf", 0.5876, 0.4588, 0.9266], ["O", 0.169, 0.838, 0.9632], ["O", 0.4879, 0.9271, 0.7898], ["O", 0.5582, 0.0523, 0.8509], ["Hf", 0.9937, 0.1775, 0.6903], ["Hf", 0.6474, 0.1118, 0.6969], ["Hf", 0.8805, 0.9469, 0.8183], ["O", 0.1086, 0.3396, 0.719], ["Y", 0.9777, 0.1472, 0.8818], ["O", 0.5883, 0.4652, 0.8521], ["Hf", 0.4479, 0.8601, 0.8329], ["O", 0.8485, 0.1192, 0.8345], ["O", 0.3561, 0.1661, 0.7861], ["O", 0.2205, 0.6461, 0.9068], ["O", 0.7961, 0.9771, 0.9083], ["O", 0.014, 0.0143, 0.6648], ["Y", 0.1821, 0.5438, 0.6972], ["O", 0.2414, 0.7766, 0.8459], ["Y", 0.8378, 0.5352, 0.6986], ["O", 0.4937, 0.4944, 0.9625], ["O", 0.0073, 0.975, 0.7817], ["O", 0.482, 0.9109, 0.9072], ["Hf", 0.9671, 0.3262, 0.7527], ["O", 0.5103, 0.0055, 0.6641], ["O", 0.8384, 0.168, 0.7199], ["O", 0.8159, 0.1762, 0.9614], ["O", 0.9872, 0.497, 0.7309], ["O", 0.9979, 0.5044, 0.6657], ["O", 0.0128, 0.9988, 0.9614], ["O", 0.595, 0.2441, 0.7201], ["O", 0.4864, 0.9761, 0.9633], ["O", 0.8243, 0.6788, 0.9613], ["O", 0.3318, 0.1665, 0.6659], ["Hf", 0.4513, 0.2731, 0.8256], ["Y", 0.2371, 0.4611, 0.9285], ["O", 0.3612, 0.3992, 0.8214], ["O", 0.1578, 0.3134, 0.9645], ["O", 0.8698, 0.7738, 0.8393], ["Hf", 0.5496, 0.6644, 0.6924], ["Hf", 0.0965, 0.5727, 0.8696], ["Hf", 0.8462, 0.8355, 0.931], ["O", 0.9981, 0.4905, 0.9619], ["O", 0.1349, 0.2865, 0.7741], ["O", 0.9479, 0.765, 0.7223], ["O", 0.4835, 0.482, 0.6633], ["Hf", 0.8045, 0.5924, 0.8668], ["O", 0.36, 0.6571, 0.6641], ["O", 0.4378, 0.5113, 0.9027], ["O", 0.3662, 0.6433, 0.7866], ["Y", 0.1284, 0.9148, 0.8624], ["O", 0.6643, 0.8267, 0.6638], ["O", 0.8434, 0.6775, 0.6639], ["O", 0.0127, 0.4167, 0.799], ["O", 0.0223, 0.949, 0.904]]}, "definitions": "The barrier for holes is the channel's valence edge less the insulator's, and that for electrons is the insulator's conduction edge less the channel's. By our own rule, the glass's valence edge passes over one filled level for every 20 anions, which in oxides usually puts it 0.2 to 0.7 eV under the highest, and with nitrogen can put it further. Its conduction edge passes over up to as many empty levels that are spread over fewer than ten atoms.", "run_times": ["r²SCAN and HSE06 on the channel's crystal (8 atoms): 8 s on 16 vCPUs (Intel Xeon).", "melt, quench and vibrations of the glass with PET-MAD, 6 runs (87 atoms): 1,227 to 1,283 s each on 4 vCPUs (AMD EPYC).", "r²SCAN relaxation of the glass in the DFT code, 6 runs (87 atoms): 89 to 566 s each on 16 vCPUs (AMD EPYC, Intel Xeon).", "levels of the glass in the DFT code, once with HSE06 and twice with dielectric-dependent PBE0, 6 runs (87 atoms): 328 to 394 s each on 16 vCPUs (AMD EPYC).", "melt and quench of the insulator on the channel with PET-MAD, 10 runs (267 atoms): 871 to 2,820 s each on 16 vCPUs (AMD EPYC, Intel Xeon).", "r²SCAN relaxation of the stack in the DFT code, 10 runs (363 atoms): 194 to 399 s each on 16 vCPUs (AMD EPYC, Intel Xeon)."]}